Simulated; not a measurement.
{"formula": "Cr3Se2S2", "space_group": "C2/m", "property": "electric field gradients and quadrupole couplings", "method": {"name": "r²SCAN", "program": "dft", "known_error": "In our tests on 74 crystals, none a known magnet or with a U, 83 quadrupole couplings lay typically 10% from the measured ones, but small ones can be far off, and in four salts with nearly degenerate d orbitals Fe's Mössbauer splittings were mostly 1.6 to 3 times too large."}, "notes": ["The gradients are for atoms at rest. Vzz is the tensor's principal value of largest size. A coupling is the size of eQVzz/h, for the isotope's tabulated quadrupole moment Q (Stone, IAEA, INDC(NDS)-0833, 2021). A site's number counts its element's sites in the structure's order.", "The gradients are those of the magnetic state, whose order, uneven filling of the orbitals or slight distortion can give a site a gradient or an asymmetry that the structure's symmetry forbids. Where it makes a site's atoms differ, the largest is given. An NQR line leaves out the hyperfine field of that order, which would split it.", "The remaining notes are on the crystal's structure and ground state.", "Without a U, r²SCAN can turn an insulating sulfide or selenide with moments into a metal, as r²SCAN did GaV₄S₈ in our tests, though most such metals had no gap in HSE06 either.", "r²SCAN can give a metal moments that are too large, or that the real one lacks, and can choose the wrong order.", "r²SCAN's large moments on Cr made several metals' volumes over 5% too large in our tests."], "caution": "Some of these results are doubtful; see the notes after them.", "structure": {"cell": {"a": 13.129, "b": 3.61, "c": 6.24, "beta": 116.73}, "sites": [["Cr", "2a", 0, 0, 0], ["Cr", "4i", 0.2637, 0, 0.2377], ["Se", "4i", 0.367, 0, 0.7029], ["S", "4i", 0.1312, 0, 0.8183]], "relaxed_in": "r²SCAN", "starting_structure": "a calculated one from the Alexandria database"}, "values": {"sites": {"Cr1": {"Vzz_1e21_V_per_m2": -1.87, "asymmetry": 0.4, "isotope": "53Cr", "quadrupole_coupling_size_MHz": 6.77, "highest_NQR_line_MHz": 3.48}, "Cr2": {"Vzz_1e21_V_per_m2": 0.55, "asymmetry": 0.37, "isotope": "53Cr", "quadrupole_coupling_size_MHz": 2.01, "highest_NQR_line_MHz": 1.03}, "Se": {"Vzz_1e21_V_per_m2": -5.65, "asymmetry": 0.27}, "S": {"Vzz_1e21_V_per_m2": 2.23, "asymmetry": 0.14, "Vzz_axis": "towards a neighbouring Cr", "isotope": "33S", "quadrupole_coupling_size_MHz": 3.74, "highest_NQR_line_MHz": 1.88}}}, "ground_state": {"method": "r²SCAN", "program": "dft", "energy_above_hull_meV_per_atom": 0, "magnetic_order": "ferromagnetic"}, "notes_on_the_results": {"notes": ["By Löwdin's projections, S's p orbital along the axis of Vzz holds 1.55 electrons, and the two across it 1.59 each on average. These counts move charge from anions to cations, so they compare only between sites with like neighbours, and to about 0.03 electron. In our tests an imbalance of under 0.2 electron followed the gradient poorly.", "At Cr1, Cr2 and Se, a coarser mesh of k-points may change the gradient by up to a quarter, or by 0.04 × 10²¹ V/m² where it is small."]}, "run_times": {"this_property": ["r²SCAN single point with electric field gradients, 2 runs (7 atoms, spin-polarised): 82 s (1,500 k-points) and 1.7 min (3,072 k-points) on 16 vCPUs (AMD EPYC).", "r²SCAN single point (7 atoms, 768 k-points, spin-polarised): 51 s on 16 vCPUs (AMD EPYC).", "Together these used 63 vCPU-minutes."]}}